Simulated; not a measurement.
{"formula": "BiFeO(AsO4)", "space_group": "P-1", "property": "orbital make-up of the electronic states", "method": {"name": "r²SCAN+U (U = 2.5 eV on Fe), with Löwdin's projections of the states", "program": "our DFT code", "known_error": "In our tests on eleven compounds of Cr to Ni, VASP's U, which acts on other orbitals than our DFT code's, gave the d states 1 to 9 points more of the valence edge, in one made the lowest empty state another band's, and moved the d states' centre up by up to 0.4 eV and the anion's p down by up to 0.6 in the five where those were compared, while another choice of orbitals often changes a share by 10 to 60% of itself."}, "notes": ["Our DFT code projects the states on free atoms' orbitals, made orthogonal by Löwdin's method, and our own script averages over energy, so counts and shares are approximate.", "A shell's centre is the mean energy of the middle 80% of its filled states, over all its element's atoms, and its marks are the means around their 10% and 90% points. Its count includes its share of the bonds, so a formally empty shell has one too.", "What a shell has below the lowest energy that is counted, as in the 2s bands of N, O and F, is left out, so its count can be short.", "Energies are from the valence-band top, and states are counted down to −12 eV, or −17 for Bi 6s and As 4s. A shell may have gaps between its marks, so its centre is a mean and needn't be a level. Weight in a distant band can pull a mark far out, and the centre too.", "The U lowers the filled states of the shell that it acts on and raises the empty ones, so these figures depend on its size.", "The shares of the highest filled and the lowest empty state are means over any states that are degenerate with them. Those within 0.3 eV can differ, since a flatter band nearby can outweigh that state.", "The rest of the states lies in shells that aren't named, such as most elements' outer s, or in no orbital, as between the atoms. Most metals' empty p shells aren't projected on, so their neighbours' counts and shares take in part of that weight.", "These states are calculated without spin–orbit coupling, which would split Bi 6p.", "The remaining notes are on the crystal's structure and ground state.", "In our tests on oxides, the gap in r²SCAN with a U missed measured ones by 0.5 eV on average, and was about as often too wide as too narrow.", "With spin–orbit coupling a gap in r²SCAN+U is usually too narrow, so it needn't be nearer the real one than the gap without.", "r²SCAN+U can choose the wrong magnetic order, or give one to a crystal that really has none."], "caution": "The crystal's structure or ground state is in some doubt; see the notes after the results.", "values": {"filled_shells": {"Bi 6s": {"electrons_per_atom": 1.7, "centre_eV": -9.61, "lower_mark_eV": -11.8, "upper_mark_eV": -2.7}, "Bi 6p": {"electrons_per_atom": 1.4, "centre_eV": -5.05, "lower_mark_eV": -7.8, "upper_mark_eV": -2.4}, "Fe 3d": {"electrons_per_atom": 6.2, "centre_eV": -3.26, "lower_mark_eV": -5.9, "upper_mark_eV": -0.3}, "As 4s": {"electrons_per_atom": 0.5, "centre_eV": -10.19, "lower_mark_eV": -11.4, "upper_mark_eV": -8.3}, "As 4p": {"electrons_per_atom": 1.2, "centre_eV": -6.52, "lower_mark_eV": -7.4, "upper_mark_eV": -4.1}, "O 2p": {"electrons_per_atom": 5.0, "centre_eV": -4.26, "lower_mark_eV": -7.7, "upper_mark_eV": -2.2}}, "shares_within_0.3_eV_of_the_valence_band_top_percent": {"Fe 3d": 90, "O 2p": 8, "Bi 6p": 1, "the rest": 1}, "shares_within_0.3_eV_of_the_conduction_band_bottom_percent": {"Bi 6p": 46, "O 2p": 17, "As 4s": 10, "Fe 3d": 5, "As 4p": 1, "the rest": 20}, "shares_of_the_highest_filled_state_percent": {"Fe 3d": 90, "O 2p": 8, "Bi 6p": 1, "the rest": 1}, "shares_of_the_lowest_empty_state_percent": {"Bi 6p": 44, "O 2p": 21, "As 4s": 11, "Fe 3d": 2, "the rest": 22}}, "structure": {"cell": {"a": 5.256, "b": 6.878, "c": 6.938, "alpha": 109.02, "beta": 96.73, "gamma": 109.12}, "sites": [["Bi", "2i", 0.0846, 0.0211, 0.2571], ["Fe", "2i", 0.3282, 0.7241, 0.8684], ["As", "2i", 0.3521, 0.6171, 0.3183], ["O", "2i", 0.089, 0.3732, 0.278], ["O", "2i", 0.2297, 0.7276, 0.1597], ["O", "2i", 0.2703, 0.0538, 0.0091], ["O", "2i", 0.3573, 0.4102, 0.7393], ["O", "2i", 0.429, 0.7906, 0.5756]], "relaxed_in": "r²SCAN+U (U = 2.5 eV on Fe)", "starting_structure": "a calculated one from the Open Quantum Materials Database"}, "ground_state": {"method": "r²SCAN+U", "program": "our DFT code", "energy_above_hull_meV_per_atom": 12, "magnetic_order": "antiferromagnetic"}, "notes_on_the_results": {"notes": ["The remaining notes are on the crystal's structure and ground state.", "The electrons with a U may settle in several states, and this is the lowest that a search found in this cell.", "The ground state's band edges weren't searched for again with spin–orbit coupling, so its gap with that may be too wide."]}, "run_times": {"this_property": ["Our DFT code, r²SCAN+U single point with density of states (32 atoms, 60 k-points, 440-point k-mesh for the density of states, spin-polarised): 2.7 min on 16 vCPUs (AMD EPYC)."]}}